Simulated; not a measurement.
{"formula": "Pd2RhSb", "space_group": "F-43m", "property": "relaxed structure and formation energy", "method": {"name": "r²SCAN", "program": "dft", "known_error": "On compounds other than oxides and halides in our tests, it missed measured formation enthalpies by 0.06 eV per atom and volumes by 1.6% on average. Its competing phases and elements may have used any of our builds. Put on one zero, their energies agreed within 0.13 meV per atom in nine of ten, but about one magnetic run in fifty ended in another state."}, "notes": ["A learned potential took the relaxation's first steps, and DFT finished it. No distortion of lower symmetry was looked for, except any that an order of spins or orbitals brings, so the crystal may be unstable against one.", "The values with spin–orbit coupling rest on a further run, with no atom moved. All the others leave it out.", "The hull is built from a list of measured and predicted phases of these elements, in the same method. Most of those were relaxed by a learned potential and then loosely by DFT, which in a few left the potential's cell as it was.", "In our tests the cohesive energies of 22 transition metals missed by 0.4 eV per atom on average, and a compound carries its elements' errors in proportion.", "The states at the Fermi level are averaged over about 0.1 eV.", "A label such as Pd1 counts that element's sites, in the structure's order.", "The formation energy is relative to fcc Pd (ferromagnetic in r²SCAN, unlike the real metal; the moments lower that metal by about 10 meV per Pd atom), fcc Rh and rhombohedral Sb.", "Our list of phases has no other structure of this formula, so none was compared."], "structure": {"cell": {"a": 6.33}, "sites": [["Pd", "4a", 0, 0, 0], ["Pd", "4c", 0.25, 0.25, 0.25], ["Rh", "4b", 0.5, 0.5, 0.5], ["Sb", "4d", 0.75, 0.75, 0.75]], "relaxed_in": "r²SCAN", "before_relaxation": {"source": "a calculated one from the Open Quantum Materials Database", "space_group": "F-43m", "cell": {"a": 6.369}, "sites": [["Pd", "4a", 0, 0, 0], ["Pd", "4c", 0.25, 0.25, 0.25], ["Rh", "4b", 0.5, 0.5, 0.5], ["Sb", "4d", 0.75, 0.75, 0.75]]}}, "values": {"formation_energy_eV_per_atom": -0.309, "energy_above_hull_meV_per_atom": 78, "cohesive_energy_eV_per_atom": 4.36, "band_gap_eV": 0.0, "states_at_fermi_level_per_eV_per_atom": 0.57, "unenhanced_sommerfeld_coefficient_mJ_per_K2_per_mol_of_atoms": 1.36, "density_g_per_cm3": 11.46, "volume_Å3_per_atom": 15.85, "magnetic_order": "none", "formation_energy_with_spin_orbit_eV_per_atom": -0.302, "band_gap_with_spin_orbit_eV": 0.0, "states_at_fermi_level_with_spin_orbit_per_eV_per_atom": 0.58, "dimensions_of_bonding": 3, "is_polar": false, "nearest_neighbours_Å": {"Pd–Pd": 2.74, "Pd–Rh": 2.74, "Pd–Sb": 2.74}, "neighbours": {"Pd1": "4 Pd at 2.74 Å, 4 Sb at 2.74 Å and 6 Rh at 3.17 Å", "Pd2": "4 Rh at 2.74 Å, 4 Pd at 2.74 Å and 6 Sb at 3.17 Å", "Rh": "10 Pd (4 at 2.74 and 6 at 3.17 Å) and 4 Sb at 2.74 Å", "Sb": "10 Pd (4 at 2.74 and 6 at 3.17 Å) and 4 Rh at 2.74 Å"}, "lowest_mixture_of_other_formulas": [{"formula": "Pd20Sb7", "space_group": "R-3", "share_of_atoms": 0.519, "formation_energy_eV_per_atom": -0.439, "structure_is_from": "the Materials Project"}, {"formula": "RhPdSb", "space_group": "P4/nmm", "share_of_atoms": 0.346, "formation_energy_eV_per_atom": -0.461, "structure_is_from": "OQMD"}, {"formula": "Rh", "share_of_atoms": 0.135}], "energy_above_that_mixture_meV_per_atom": 78}, "notes_on_the_results": {"notes": ["No lower state came from starting with parallel or opposed spins."]}, "run_times": {"relaxation_and_ground_state": ["The learned potential PET-MAD, first guess at the structure, which DFT may not use (4 atoms): 15 s on 4 vCPUs (AMD EPYC).", "r²SCAN single point, 7 runs: from 6 s (4 atoms, 8×8×8 k-mesh, light settings) to 21 s (8 atoms, 256 k-points, spin-polarised, light settings) on 4 vCPUs (Intel Xeon), summing to 74 s.", "r²SCAN relaxation, 2 runs (4 atoms): 13 s (9×9×9 k-mesh, 5 steps) and 20 s (15×15×15 k-mesh, 4 steps) on 4 vCPUs (Intel Xeon).", "r²SCAN single point with band energies (4 atoms, 9×9×9 k-mesh, bands at 132 k-points): 12 s on 4 vCPUs (Intel Xeon).", "r²SCAN single point with density of states (4 atoms, 13×13×13 k-mesh): 12 s on 4 vCPUs (Intel Xeon).", "r²SCAN+SOC single point with density of states (4 atoms, 13×13×13 k-mesh): 18 s on 16 vCPUs (Intel Xeon).", "Together these used 15 vCPU-minutes."]}}